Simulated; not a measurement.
{"formula": "Ag6RuF12", "space_group": "R-3", "property": "magnetic ground state among collinear orders", "method": {"name": "r²SCAN", "program": "dft", "known_error": "On insulators without a U in our tests, it told rightly whether a magnet has a net moment or is an antiferromagnet in 124 of 135, missed measured ordered moments by 0.4 μB on average, and gave an order to 9 of 22 that really have none. Its competing phases and elements may have used one too. Put on one zero, their energies agreed within 0.13 meV per atom in nine of ten, but about one magnetic run in fifty ended in another state."}, "notes": ["The moments are spins alone, and a site's is that within a sphere whose radius is about 0.4 of its atom's shortest bond. That holds only a third to three quarters of a 4d or 5d ion's spin.", "A label such as F1 counts that element's sites, in the structure's order."], "caution": "Some of these results are doubtful; see the notes after them.", "structure": {"cell": {"a": 10.084, "c": 9.777}, "sites": [["Ag", "18f", 0.0348, 0.2475, 0.6466], ["Ru", "3a", 0, 0, 0], ["F", "18f", 0.0159, 0.2261, 0.3943], ["F", "18f", 0.0526, 0.1772, 0.8924]], "relaxed_in": "r²SCAN", "starting_structure": "a calculated one from the Alexandria database"}, "values": {"magnetic_order": "antiferromagnetic", "kind_of_order_is_decided_in_this_method": true, "net_moment_μB_per_formula_unit": 0.0, "site_moments_μB": {"Ag": [0.15, -0.15], "Ru": [1.34, -1.34], "F1": [0.05, -0.05], "F2": [0.09, -0.09]}, "list_of_orders": [{"order": "the ground state's order (spins opposed in all of the Ru–Ru pairs at 6.68 Å)", "energy_meV_per_magnetic_atom": -17.4}, {"order": "spins opposed in 1/3 of the Ru–Ru pairs at 6.68 Å", "energy_meV_per_magnetic_atom": -0.2}, {"order": "parallel spins", "energy_meV_per_magnetic_atom": 0}, {"order": "parallel spins with another filling of the orbitals", "energy_meV_per_magnetic_atom": 67}]}, "ground_state": {"method": "r²SCAN", "program": "dft", "energy_above_hull_meV_per_atom": 12}, "notes_on_the_results": {"notes": ["By their coarse meshes of k-points, the list's energies can be several meV off.", "Spins are opposed in all of the Ru–Ru pairs at 6.67 Å and in none at 8.74 Å. The spins form alternating (001) layers, 3.3 Å apart. With its spins parallel, the net moment is 4.00 μB per formula unit, which counts the spin outside the spheres too.", "This is the lowest state found from 22 collinear starts. The list's distances and energies, per Ru, are from rougher runs with fewer k-points, on the structure relaxed from parallel spins. With the two compared states relaxed and with the full k-points, this state lies 19.2 meV per Ru below parallel spins. The list leaves out further states, from +67 up.", "Without a U, the gap in r²SCAN of a compound with moments on an open d shell can be several times too narrow.", "The ground state leaves out spin–orbit coupling, which is strong on Ru, and can change or remove the moments, and with them the order and any gap."]}}